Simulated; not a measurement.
{"formula": "MgGeSb2", "space_group": "I-42d", "property": "Seebeck coefficient against doping and temperature", "of": {"carriers": "holes"}, "method": {"name": "Boltzmann equation at a constant relaxation time, on HSE06's bands with spin–orbit coupling, as our own script fitted them to its levels and r²SCAN's", "program": "The DFT code and BoltzTraP2 26.3.1", "known_error": "In our tests on 16 doped crystals with gaps under 1 eV in r²SCAN, it missed 66 measured coefficients by 20 μV/K in the median, and nine in ten by under 70."}, "notes": ["BoltzTraP2 interpolated the bands from 206 k-points that symmetry leaves distinct, and misses further points near the edges by about 2 meV.", "Each mass is that of one parabolic band with as many holes and the same conductivity or Seebeck coefficient. Those are of the holes alone, and count the undoped crystal's own among them.", "The values without an axis are for grains of all orientations side by side.", "While one sign of carrier conducts, the coefficient depends on how the relaxation time changes with energy, and not on its length. The second set of values has scattering in proportion to the density of states, which in doped crystals missed measurements by more, nearly always falling short, and sometimes had the wrong sign.", "Doping only moves the Fermi level in the static crystal's bands, which is crude at 10²¹ per cm³. Phonon drag and polarons are left out, and whether the crystal can be so doped or so heated isn't calculated.", "The remaining notes are on the crystal's structure and ground state.", "Without spin–orbit coupling, a narrow gap in r²SCAN+rVV10 of a compound of Sb, Te, Hg or Tl can be too wide as well as too narrow.", "With spin–orbit coupling a gap in r²SCAN+rVV10 is usually too narrow, so it needn't be nearer the real one than the gap without."], "caution": "Some of these results are doubtful; see the notes after them.", "structure": {"cell": {"a": 6.41, "c": 12.089}, "sites": [["Mg", "4a", 0, 0, 0], ["Ge", "4b", 0, 0, 0.5], ["Sb", "8d", 0.2717, 0.25, 0.125]], "relaxed_in": "r²SCAN+rVV10", "starting_structure": "a calculated one from the Alexandria database"}, "values": {"net_doping_per_cm3": [1e+18, 1e+19, 1e+20, 1e+21], "seebeck_coefficient_microvolt_per_K": {"300 K": [326, 169, 82, 24], "600 K": [479, 292, 147, 51], "900 K": [492, 370, 198, 77]}, "seebeck_coefficient_with_scattering_by_density_of_states_microvolt_per_K": {"300 K": [227, 71, 29, -7], "600 K": [354, 171, 60, -6], "900 K": [410, 246, 97, 2]}, "seebeck_coefficient_by_axis_microvolt_per_K": {"a": {"300 K": [356, 193, 85, 23], "600 K": [500, 310, 150, 48], "900 K": [494, 378, 200, 72]}, "c": {"300 K": [300, 141, 75, 26], "600 K": [450, 266, 140, 57], "900 K": [488, 355, 195, 85]}}, "conductivity_over_relaxation_time_1e18_per_ohm_m_s": {"300 K": [0.1, 0.88, 6.6, 43], "600 K": [0.076, 0.73, 6.2, 41], "900 K": [0.07, 0.63, 5.7, 39]}, "conductivity_over_relaxation_time_by_axis_1e18_per_ohm_m_s": {"a": {"300 K": [0.073, 0.7, 6.5, 42], "600 K": [0.066, 0.66, 6.1, 40], "900 K": [0.066, 0.59, 5.6, 37]}, "c": {"300 K": [0.16, 1.2, 6.7, 46], "600 K": [0.097, 0.89, 6.5, 44], "900 K": [0.079, 0.71, 6.0, 42]}}, "undoped_seebeck_coefficient_microvolt_per_K": {"600 K": -123, "900 K": -81}, "undoped_seebeck_coefficient_with_scattering_by_density_of_states_microvolt_per_K": {"600 K": 190, "900 K": 198}, "undoped_seebeck_coefficient_by_axis_microvolt_per_K": {"a": {"600 K": -204, "900 K": -116}, "c": {"600 K": 21, "900 K": -14}}, "undoped_conductivity_over_relaxation_time_1e18_per_ohm_m_s": {"600 K": 0.00077, "900 K": 0.03}, "undoped_conductivity_over_relaxation_time_by_axis_1e18_per_ohm_m_s": {"a": {"600 K": 0.00074, "900 K": 0.029}, "c": {"600 K": 0.00084, "900 K": 0.031}}, "undoped_carriers_of_each_sign_per_cm3": {"600 K": 4600000000000000.0, "900 K": 2.2e+17}, "fermi_level_below_the_valence_band_top_eV": {"300 K": [-0.03, 0.05, 0.18, 0.48], "600 K": [-0.14, -0.01, 0.15, 0.47], "900 K": [-0.28, -0.1, 0.11, 0.44]}, "conductivity_mass_in_electron_masses": {"300 K": [0.27, 0.32, 0.43, 0.66], "600 K": [0.37, 0.38, 0.45, 0.68], "900 K": [0.44, 0.45, 0.49, 0.73]}, "seebeck_mass_in_electron_masses": {"300 K": [0.27, 0.34, 0.61, 0.81], "600 K": [0.45, 0.48, 0.64, 0.86], "900 K": [0.58, 0.59, 0.68, 0.89]}, "highest_power_factor_over_relaxation_time_1e10_W_per_m_K2_s": {"300 K": 4.5, "600 K": 14, "900 K": 26}, "doping_at_that_power_factor_per_cm3": {"300 K": 1e+20, "600 K": 2e+20, "900 K": 3e+20}, "seebeck_coefficient_at_that_power_factor_microvolt_per_K": {"300 K": 70, "600 K": 110, "900 K": 127}, "with_a_coefficient_of_at_least_100_microvolt_per_K": {"highest_power_factor_over_relaxation_time_1e10_W_per_m_K2_s": {"300 K": 3.9}, "doping_at_that_power_factor_per_cm3": {"300 K": 5e+19}, "seebeck_coefficient_at_that_power_factor_microvolt_per_K": {"300 K": 101}}, "gap_of_these_bands_eV": 0.87}, "ground_state": {"method": "r²SCAN+rVV10", "program": "dft", "energy_above_hull_meV_per_atom": 94, "magnetic_order": "none"}, "notes_on_the_results": {"notes": ["The bands are r²SCAN's, corrected by a fit to HSE06's own levels at 37 k-points. Near the edges the fit misses a point that is left out of it by about 2 meV, on average.", "The bands have a gap of 0.87 eV, against a gap of 0.60 eV in r²SCAN with spin–orbit coupling. HSE06 was made self-consistent on a thin k-mesh, which can widen a narrow gap by about 0.05 eV.", "Within 0.3 eV of their top, the valence bands have maxima at Γ (one valley) and at Γ (one valley, 0.15 eV lower).", "The undoped crystal's own electrons and holes change the coefficient by 10 μV/K or more up to 10¹⁸ per cm³ at 900 K, and the second set's often at heavier doping and lower temperature too. Those values hang on the gap, and on giving electrons and holes the same relaxation time.", "The undoped values hang on the gap, and the coefficient above all on the assumption that electrons and holes have the same relaxation time. At 600 and 900 K the two sets disagree even in its sign, so the bands alone don't settle it. At 600 K they hold only for a perfect crystal, since a real one's defects can outnumber so few carriers. At 300 K the gap is too wide for the sums to give them.", "The highest power factor is sought among the dopings of 10¹⁷ to 10²¹ per cm³ that give the coefficient the carriers' own sign, and leave the Fermi level within 0.5 eV of the gap. At 300 K its coefficient is under 100 μV/K in size, so the carriers' own conduction of heat would leave a poor thermoelectric."]}, "run_times": {"this_property": ["r²SCAN single point, 2 runs (8 atoms): 8 s (36 k-points) and 11 s (147 k-points) on 4 vCPUs (AMD EPYC).", "r²SCAN single point with band energies, 2 runs (8 atoms, 5×5×5 k-mesh): 9 s (bands at 7 k-points) and 21 s (bands at 61 k-points) on 4 vCPUs (AMD EPYC).", "r²SCAN+SOC single point with band energies, 4 runs (8 atoms, 75 k-points): from 14 s (bands at 20 k-points) to 38 s (bands at 114 k-points) on 16 vCPUs (AMD EPYC), summing to 94 s.", "r²SCAN+SOC single point with band energies (8 atoms, 75 k-points, bands at 5 k-points): 24 s on 4 vCPUs (AMD EPYC).", "Gaussian-process model of a hybrid's correction to the bands, 3 runs: 2 s each on 4 vCPUs (AMD EPYC), summing to 6 s.", "HSE06+SOC single point with band energies, 2 runs (8 atoms, 16 k-points, light settings): 2.3 min (bands at 18 k-points) and 2.4 min (bands at 14 k-points) on 16 vCPUs (AMD EPYC).", "BoltzTraP2, band interpolation and Boltzmann transport (8 atoms, 14 bands, 206 irreducible k-points): 12 s on 4 vCPUs (AMD EPYC).", "BoltzTraP2, band interpolation and search for valleys (8 atoms, 14 bands, 206 irreducible k-points): 10 s on 4 vCPUs (AMD EPYC).", "Together these used 1.8 vCPU-hours."]}}